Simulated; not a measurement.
{"material": "amorphous SiO₂/largely crystalline HfO₂ with an oxide layer of 50% Ce and 50% Gd, at 10.9×10¹⁴ cations/cm²", "family": "thinner and thicker dipole layers between amorphous silica and largely crystalline hafnia", "design": {"dopant": "Ce", "codopant": "Gd", "share": 50, "cations": 12}, "added_cations_1e14_per_cm2": {"Ce": 5.44, "Gd": 5.44}, "method": "Learned potentials made this structure. NEP89 quenched the two films, and PET-MAD relaxed them, and then, with every mass set to 25 u, melted the middle of the stack at 5000 K, held it at 3200 K for 4.5 ps, cooled it to 1400 K in 9 ps and then to 100 K, and relaxed it. r²SCAN in VASP at 420 eV (PAW, Γ point, dipole correction) then relaxed it for up to 12 steps, towards 0.12 eV/Å. Atoms tagged 0 stayed where the potentials put them, and those tagged 2 moved as one body. A threshold shift is the vacuum step of a blank, which is the same stack with a layer of HfO₂, less this stack's. The learned potential is poor for open 4f shells, so it melted Y in place of Gd, and only the DFT relaxation tells the two apart. There Gd is trivalent, with its 4f electrons held in the core, so their levels are left out of the gap. Our DFT code has no PAW file of Eu, Gd or Yb with 4f in the core, so VASP calculated these cells. The undoped ones are our DFT code's. The blank's layer has as many cations as this one. What HSE06 adds to the blank is taken from a blank with eight. No cell was tested for whether bonds still join the silica to the hafnia.", "check_against_measurements": "At this dose the method failed its check. With La, Al and Y, mean shifts from the blank were 0.37 V off, where predicting no shift gives 0.29, though the three came out in the measured order. From the stack with no layer, which wasn't the check's zero, they were 0.20 V off. The measured values were interpolated or scaled from other doses, and the other elements and quantities are unchecked at this one. No measured shift was compared for Ce. Measured with Gd alone, in other stacks: about −0.35 V from a cap of unknown dose, though +0.11 V without the gate's silicon overlayer (Caraveo-Frescas et al., Applied Physics Letters, 2012).", "limits": "There is no silicon channel, gate metal or fixed charge, and the layer was put at the interface by hand. The potentials have no explicit long-range electrostatics. PET-MAD's energies favour large dipoles more than r²SCAN's do, so it probably exaggerates differences between layers. The slab's free faces can set its gap. The melt's height is fixed by an assumed volume for each oxide, which the added thickness mostly repeats.", "note": "This is one small glass. Its step scatters from glass to glass by 0.6 to 1.2 V, depending on the layer, so only the mean of many is a prediction. A state's shares are of its weight inside VASP's PAW spheres, and another division would give other shares.", "zero_of_the_shifts": "The blank only adds HfO₂ to HfO₂, which should shift nothing, yet its vacuum step lies 0.41 ± 0.05 V from that of the stack with no layer, for an unknown cause. So the zero of these shifts is unsure by about that much, and those from the blank were mostly more negative than the measured ones.", "threshold_shift_of_all_cells_V": {"mean": -0.702, "standard_error": 0.07, "cells": 125, "mean_from_the_stack_with_no_layer": -0.285}, "left_out_of_the_mean_because": "the gap was under 0.2 eV", "r2SCAN": {"vacuum_step_hafnia_less_silica_eV": 0.701, "slab_gap_eV": 0.066, "highest_filled_state_shares": {"Si": 0.0, "O": 0.92, "Hf": 0.07, "Ce": 0.0, "Gd": 0.0}, "lowest_empty_state_shares": {"Si": 0.0, "O": 0.01, "Hf": 0.0, "Ce": 0.99, "Gd": 0.0}, "threshold_shift_V": -2.315, "largest_force_left_eV_per_angstrom": 0.771, "dopants": {"Ce": {"effective_coordination_number": 4.93, "oxygen_bond_angstrom": 2.227, "share_of_its_oxygens_on_Si": 0.36, "share_of_its_oxygens_on_Hf": 0.5}, "Gd": {"effective_coordination_number": 5.05, "oxygen_bond_angstrom": 2.278, "share_of_its_oxygens_on_Si": 0.59, "share_of_its_oxygens_on_Hf": 0.45}}, "Si_O_Si_bridges": 38, "oxygens_on_one_Si": 20, "O_O_bonds": 0}, "structure_from_the_learned_potentials": {"cell_angstrom": [10.5, 10.5, 31.0], "elements": "Si O Si O O Si Si O Si O O O O Si O Si O O O O Si O Si O O Si Si Si O O O O Si O O Si O O O Si O O O Si O Si O O O O O O O Si Si O O O O O O O Si Si Si O Si O O Si O O Hf Hf Hf Hf Hf O O O Hf Hf O Hf Hf O O O O O O Hf O O O O O O Hf Hf O Hf O O O O O O Hf O O O Hf O Hf O Hf Hf O O O O O Hf O Hf O O O O O Hf Hf O Hf Hf O O O O O O O O O O Ce O Ce Ce O Gd O O O Gd Gd Ce Ce O O O O O O O O O Gd O O Gd Gd O O Ce O", "tags": "111100101001000000000101111000010101001010100010101100110001111111110011222122222111221121121212111112121112121222121121221212121221122121112122111111111111111111111111111111111", "positions_angstrom": [[6.928, 4.74, 9.173], [4.747, 0.972, 13.727], [2.463, 1.947, 10.618], [1.228, 7.199, 12.706], [0.617, 8.298, 5.865], [5.634, 7.336, 8.545], [4.009, 5.475, 14.182], [6.863, 6.361, 8.995], [9.534, 0.097, 11.339], [8.092, 10.269, 7.941], [0.619, 5.64, 6.0], [4.971, 8.046, 9.825], [3.835, 1.949, 5.374], [0.667, 4.243, 6.83], [4.625, 6.351, 7.719], [8.202, 0.136, 6.346], [4.425, 3.103, 7.616], [7.179, 9.641, 5.535], [0.771, 4.534, 8.429], [8.822, 2.155, 8.575], [4.677, 1.736, 8.454], [5.637, 4.317, 10.12], [8.435, 2.931, 7.208], [2.749, 9.492, 9.816], [3.356, 5.563, 12.677], [2.526, 6.72, 11.906], [5.695, 0.794, 12.423], [1.352, 7.004, 6.461], [7.817, 1.752, 6.224], [5.42, 7.312, 5.373], [9.778, 3.491, 6.508], [0.139, 9.777, 10.439], [3.579, 0.453, 6.017], [6.018, 2.136, 11.555], [2.006, 3.444, 6.398], [4.033, 9.028, 10.711], [9.753, 10.49, 5.866], [1.272, 7.04, 8.094], [3.501, 8.096, 11.961], [5.799, 8.831, 5.939], [4.96, 10.132, 11.462], [2.869, 7.014, 5.912], [2.46, 1.015, 11.915], [7.788, 0.97, 8.989], [6.238, 1.427, 8.778], [0.658, 9.84, 6.362], [7.912, 4.041, 10.353], [2.009, 0.063, 5.808], [10.205, 6.045, 10.269], [0.725, 9.852, 7.971], [8.2, 0.409, 10.436], [10.062, 1.524, 11.922], [3.978, 0.544, 7.595], [3.627, 3.347, 6.22], [2.24, 9.442, 16.34], [1.464, 1.309, 9.462], [5.976, 8.555, 7.532], [4.214, 4.76, 5.621], [7.401, 4.099, 7.731], [6.97, 4.236, 12.786], [9.434, 9.524, 12.549], [3.906, 1.946, 9.858], [6.53, 3.658, 11.39], [1.012, 5.991, 9.307], [9.192, 1.711, 15.861], [4.686, 4.038, 20.19], [1.322, 10.203, 9.417], [6.659, 2.358, 19.611], [4.566, 9.791, 5.456], [4.319, 6.324, 6.117], [1.761, 3.375, 10.978], [2.266, 6.252, 10.346], [6.722, 4.35, 24.095], [9.309, 2.597, 25.194], [4.059, 9.599, 25.186], [2.101, 7.604, 20.331], [9.311, 9.597, 25.191], [8.162, 0.85, 25.619], [5.312, 6.098, 23.611], [2.591, 6.099, 23.806], [1.475, 4.35, 24.098], [5.421, 5.921, 21.418], [3.406, 9.133, 20.75], [0.393, 2.575, 21.437], [9.308, 6.096, 25.193], [5.353, 4.353, 25.57], [6.56, 0.808, 22.02], [9.73, 1.701, 17.394], [0.102, 7.852, 25.56], [2.067, 10.461, 17.594], [4.565, 0.577, 16.636], [1.475, 7.85, 24.09], [3.062, 4.634, 18.107], [8.161, 4.35, 25.622], [3.494, 6.201, 20.942], [0.102, 4.345, 25.567], [6.471, 4.304, 22.025], [0.777, 9.339, 19.767], [10.253, 9.636, 21.52], [2.564, 4.438, 20.059], [8.967, 7.49, 18.547], [6.724, 7.845, 24.091], [7.952, 3.97, 18.157], [2.588, 2.602, 23.81], [6.451, 8.235, 17.739], [8.248, 0.013, 18.612], [1.284, 0.759, 21.916], [0.064, 2.592, 23.612], [5.972, 4.257, 18.404], [7.843, 6.096, 23.8], [6.122, 7.839, 21.726], [5.309, 2.608, 23.61], [6.725, 0.85, 24.092], [2.588, 9.601, 23.798], [8.618, 2.063, 19.166], [5.351, 0.851, 25.559], [3.39, 6.322, 17.104], [5.15, 9.818, 21.451], [8.162, 7.843, 25.619], [1.069, 5.823, 19.807], [7.838, 2.602, 23.805], [2.912, 7.854, 25.617], [6.034, 9.645, 19.721], [4.059, 2.601, 25.196], [1.061, 8.054, 21.994], [1.473, 0.85, 24.092], [8.314, 7.742, 13.987], [2.912, 0.848, 25.617], [1.582, 4.137, 21.946], [0.061, 9.601, 23.606], [5.352, 7.85, 25.563], [8.196, 9.743, 14.308], [5.658, 2.486, 21.368], [2.911, 4.353, 25.627], [4.06, 6.1, 25.196], [7.292, 8.04, 19.726], [5.311, 9.596, 23.603], [9.526, 1.065, 20.741], [0.24, 5.249, 16.927], [1.767, 2.556, 19.881], [0.068, 6.095, 23.613], [1.835, 2.708, 14.755], [0.102, 0.845, 25.566], [7.835, 9.597, 23.809], [8.658, 8.665, 21.021], [5.584, 3.119, 16.814], [9.701, 5.387, 18.609], [6.241, 9.25, 15.097], [6.456, 10.31, 17.338], [6.913, 7.148, 15.844], [0.814, 8.65, 16.256], [1.145, 0.997, 13.62], [10.133, 4.899, 12.86], [7.097, 0.216, 12.941], [8.435, 9.201, 16.304], [2.444, 0.45, 19.782], [4.29, 9.09, 14.215], [10.18, 3.733, 11.16], [10.026, 9.434, 17.742], [4.949, 6.789, 14.427], [2.627, 7.533, 18.41], [6.595, 6.076, 19.769], [9.352, 3.124, 15.095], [2.456, 10.297, 14.91], [7.583, 1.355, 15.744], [4.212, 1.153, 20.952], [7.773, 5.38, 15.69], [5.332, 5.873, 17.267], [9.678, 7.153, 12.354], [9.851, 0.52, 14.927], [2.733, 5.57, 15.247], [0.604, 4.531, 14.952], [7.01, 3.575, 14.929], [9.676, 3.547, 20.103], [3.457, 8.363, 16.118], [3.86, 2.198, 15.62], [4.736, 4.046, 14.443]]}, "structure_after_r2SCAN": {"cell_angstrom": [10.5, 10.5, 31.0], "elements": "Si O Si O O Si Si O Si O O O O Si O Si O O O O Si O Si O O Si Si Si O O O O Si O O Si O O O Si O O O Si O Si O O O O O O O Si Si O O O O O O O Si Si Si O Si O O Si O O Hf Hf Hf Hf Hf O O O Hf Hf O Hf Hf O O O O O O Hf O O O O O O Hf Hf O Hf O O O O O O Hf O O O Hf O Hf O Hf Hf O O O O O Hf O Hf O O O O O Hf Hf O Hf Hf O O O O O O O O O O Ce O Ce Ce O Gd O O O Gd Gd Ce Ce O O O O O O O O O Gd O O Gd Gd O O Ce O", "tags": "111100101001000000000101111000010101001010100010101100110001111111110011222122222111221121121212111112121112121222121121221212121221122121112122111111111111111111111111111111111", "positions_angstrom": [[6.916, 4.733, 9.18], [4.586, 0.819, 13.739], [2.445, 1.926, 10.606], [1.223, 7.027, 12.664], [0.617, 8.298, 5.865], [5.634, 7.336, 8.545], [3.969, 5.171, 14.028], [6.863, 6.361, 8.995], [9.472, 0.07, 11.322], [8.092, 10.269, 7.941], [0.619, 5.64, 6.0], [4.955, 8.028, 9.808], [3.835, 1.949, 5.374], [0.667, 4.243, 6.83], [4.625, 6.351, 7.719], [8.202, 0.136, 6.346], [4.425, 3.103, 7.616], [7.179, 9.641, 5.535], [0.771, 4.534, 8.429], [8.822, 2.155, 8.575], [4.677, 1.736, 8.454], [5.612, 4.295, 10.097], [8.435, 2.931, 7.208], [2.7, 9.442, 9.799], [3.354, 5.367, 12.516], [2.518, 6.577, 11.85], [5.558, 0.726, 12.446], [1.352, 7.004, 6.461], [7.817, 1.752, 6.224], [5.42, 7.312, 5.373], [9.778, 3.491, 6.508], [0.098, 9.782, 10.424], [3.579, 0.453, 6.017], [5.893, 2.099, 11.595], [2.006, 3.444, 6.398], [3.977, 8.969, 10.687], [9.753, 10.49, 5.866], [1.272, 7.04, 8.094], [3.474, 7.965, 11.893], [5.799, 8.831, 5.939], [4.881, 10.085, 11.421], [2.869, 7.014, 5.912], [2.393, 0.957, 11.864], [7.788, 0.97, 8.989], [6.238, 1.427, 8.778], [0.658, 9.84, 6.362], [7.877, 3.987, 10.347], [2.009, 0.063, 5.808], [10.15, 6.026, 10.201], [0.725, 9.852, 7.971], [8.145, 0.389, 10.431], [9.99, 1.521, 11.862], [3.978, 0.544, 7.595], [3.627, 3.347, 6.22], [1.91, 8.874, 16.043], [1.448, 1.311, 9.43], [5.976, 8.555, 7.532], [4.214, 4.76, 5.621], [7.401, 4.099, 7.731], [6.924, 4.192, 12.759], [9.382, 9.508, 12.53], [3.882, 1.947, 9.842], [6.46, 3.602, 11.383], [0.984, 5.981, 9.281], [9.109, 1.387, 15.809], [4.484, 3.528, 20.012], [1.299, 10.2, 9.421], [6.44, 1.892, 19.364], [4.566, 9.791, 5.456], [4.319, 6.324, 6.117], [1.733, 3.353, 10.972], [2.245, 6.173, 10.288], [6.519, 3.781, 23.808], [9.106, 2.028, 24.907], [3.856, 9.03, 24.899], [1.953, 7.065, 20.129], [9.109, 9.028, 24.904], [7.96, 0.281, 25.332], [5.11, 5.529, 23.324], [2.388, 5.53, 23.519], [1.272, 3.781, 23.811], [5.214, 5.37, 21.207], [3.212, 8.604, 20.513], [0.246, 2.029, 21.177], [9.106, 5.527, 24.906], [5.15, 3.784, 25.283], [6.359, 0.27, 21.745], [9.614, 1.464, 17.335], [-0.1, 7.283, 25.273], [1.596, 9.874, 17.289], [4.214, 0.338, 16.777], [1.273, 7.281, 23.803], [3.113, 4.116, 17.822], [7.958, 3.781, 25.335], [3.306, 5.657, 20.733], [-0.101, 3.776, 25.28], [6.296, 3.751, 21.75], [0.601, 8.756, 19.517], [10.095, 9.101, 21.256], [2.394, 3.914, 19.802], [8.674, 6.956, 18.279], [6.522, 7.276, 23.804], [7.755, 3.544, 17.963], [2.386, 2.033, 23.523], [6.241, 7.836, 17.546], [8.041, -0.34, 18.32], [1.11, 0.193, 21.615], [-0.139, 2.023, 23.325], [5.803, 3.839, 18.298], [7.64, 5.527, 23.513], [5.928, 7.3, 21.436], [5.107, 2.039, 23.323], [6.523, 0.281, 23.805], [2.385, 9.031, 23.511], [8.418, 1.598, 19.008], [5.149, 0.282, 25.272], [3.407, 5.905, 16.911], [4.931, 9.3, 21.222], [7.96, 7.274, 25.332], [0.927, 5.295, 19.571], [7.635, 2.032, 23.518], [2.709, 7.284, 25.33], [5.847, 9.181, 19.509], [3.856, 2.032, 24.909], [0.842, 7.491, 21.722], [1.27, 0.28, 23.805], [8.107, 7.621, 13.75], [2.709, 0.279, 25.33], [1.453, 3.574, 21.657], [-0.142, 9.032, 23.319], [5.15, 7.281, 25.276], [8.022, 9.578, 14.251], [5.446, 1.941, 21.142], [2.709, 3.784, 25.34], [3.858, 5.531, 24.909], [7.033, 7.537, 19.496], [5.108, 9.026, 23.316], [9.382, 0.536, 20.463], [0.169, 4.771, 16.9], [1.584, 2.054, 19.585], [-0.135, 5.526, 23.326], [1.679, 2.411, 14.787], [-0.1, 0.276, 25.279], [7.632, 9.028, 23.522], [8.478, 8.208, 20.66], [5.507, 2.714, 16.628], [9.498, 4.887, 18.516], [6.092, 9.07, 15.02], [6.159, 9.984, 17.239], [6.9, 6.84, 15.705], [0.54, 7.988, 15.974], [1.021, 0.751, 13.585], [10.018, 4.788, 12.723], [6.989, 0.174, 12.917], [8.268, 8.763, 16.125], [2.275, -0.088, 19.44], [4.171, 8.778, 14.105], [10.15, 3.664, 11.063], [9.826, 8.879, 17.567], [4.903, 6.474, 14.32], [2.579, 6.983, 18.245], [6.375, 5.537, 19.526], [9.295, 2.739, 14.926], [2.192, 9.767, 14.664], [7.508, 1.011, 15.653], [4.014, 0.618, 20.704], [7.969, 5.129, 15.514], [5.342, 5.394, 17.003], [9.63, 7.081, 12.283], [9.776, 0.143, 14.964], [2.679, 5.189, 15.079], [0.446, 4.309, 14.877], [6.974, 3.337, 14.883], [9.451, 3.067, 19.99], [3.252, 7.924, 15.942], [3.694, 2.048, 15.642], [4.666, 3.727, 14.272]]}, "run_times": ["melt and quench of 2 cells with the learned potential PET-MAD, 64 runs (177 atoms): 2,506 to 5,642 s each on 4 vCPUs (AMD EPYC, Intel Xeon).", "r²SCAN relaxation in VASP, 128 runs (177 atoms): 2,319 to 20,330 s each on 16 vCPUs (AMD EPYC, Intel Xeon).", "HSE06 single point in VASP, 4 runs (177 atoms): 1,984 to 5,320 s each on 16 vCPUs (AMD EPYC)."]}